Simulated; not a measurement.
{"formula": "C24H26N4", "space_group": "P-1", "property": "refractive index and optical absorption", "method": {"name": "r²SCAN+rVV10 by independent particles, moved to HSE06's gap, without excitons, local fields, phonons or spin–orbit coupling", "program": "dft", "known_error": "In our tests on three crystals of molecules or rare-gas atoms the refractive index was 6 to 9% too high, partly because their relaxed cells are denser than the measured ones."}, "notes": ["Local fields, which are strong in a molecule or a molecular ion, would lower the index most along its bonds, and can halve the birefringence.", "The onsets rest on HSE06's gap, which is too narrow in such crystals, and leave out excitons, which lower a real edge and so take back much of that error, or reverse it. In our two tests, that gap lay 0.3 and 0.4 eV above the measured edge of absorption.", "Coordinates of k are in the reciprocal axes of the conventional cell.", "The remaining notes are on the crystal's structure and ground state.", "In a crystal of molecules, the gap in r²SCAN+rVV10 was typically 35 to 45% narrower than by G₀W₀ in our tests."], "caution": "Some of these results are doubtful; see the notes after them.", "values": {"refractive_index_at_long_wavelengths": 1.82, "electronic_permittivity": 3.29, "refractive_index_at_589_nm": 1.88, "refractive_index_at_589_nm_by_polarisation": {"at 18° from a": 1.61, "at 40° from c": 1.77, "at 28° from b": 2.21}, "birefringence_at_long_wavelengths": 0.503, "birefringence_at_589_nm": 0.601, "abbe_number": 15, "onset_of_direct_absorption_at_1_per_μm_eV": 3.46, "onset_above_band_gap_eV": 0.03, "onset_of_direct_absorption_at_10_per_μm_eV": 4.19, "direct_absorption_at_589_nm_per_μm": 0, "efficiency_of_an_ideal_solar_cell_0.5_μm_thick_by_direct_absorption_percent": 0.7}, "structure": {"cell": {"a": 7.476, "b": 7.639, "c": 9.391, "alpha": 101.61, "beta": 110.32, "gamma": 95.86}, "sites": [["C", "2i", -0.0003, -0.0017, 0.2073], ["C", "2i", 0.0494, 0.1732, 0.1974], ["C", "2i", 0.0941, 0.3584, 0.7651], ["C", "2i", 0.1014, 0.9457, 0.3451], ["C", "2i", 0.1734, 0.7269, 0.5017], ["C", "2i", 0.2473, 0.0826, 0.4663], ["C", "2i", 0.2815, 0.2539, 0.4437], ["C", "2i", 0.3232, 0.6071, 0.177], ["C", "2i", 0.3772, 0.7227, 0.1222], ["C", "2i", 0.4395, 0.8613, 0.0603], ["C", "2i", 0.4529, 0.0447, 0.1321], ["C", "2i", 0.4873, 0.8184, 0.9269], ["H", "2i", 0.0275, 0.7875, 0.9094], ["H", "2i", 0.0714, 0.3779, 0.8758], ["H", "2i", 0.1166, 0.0956, 0.8907], ["H", "2i", 0.0959, 0.4882, 0.7342], ["H", "2i", 0.1283, 0.5826, 0.4868], ["H", "2i", 0.153, 0.8046, 0.6046], ["H", "2i", 0.2357, 0.319, 0.7834], ["H", "2i", 0.2749, 0.5052, 0.2279], ["H", "2i", 0.3284, 0.7516, 0.5226], ["H", "2i", 0.3315, 0.057, 0.5772], ["H", "2i", 0.392, 0.3592, 0.5382], ["H", "2i", 0.4143, 0.0776, 0.234], ["H", "2i", 0.4788, 0.6771, 0.8716], ["N", "2i", 0.0614, 0.7755, 0.3599], ["N", "2i", 0.1878, 0.303, 0.3119]], "relaxed_in": "r²SCAN+rVV10", "starting_structure": "a measured one from the Crystallography Open Database"}, "ground_state": {"method": "r²SCAN+rVV10", "program": "dft", "energy_above_hull_meV_per_atom": 234, "magnetic_order": "none"}, "notes_on_the_results": {"notes": ["Every transition is moved up by 0.77 eV, which makes the least direct gap 3.46 eV, as in HSE06. The band gap in HSE06 is 3.44 eV, and without phonons nothing is absorbed between the two.", "The transition across r²SCAN+rVV10's least direct gap, at the zone-boundary point k = (0.5, 0, 0), is forbidden or nearly so: its Kane energy 2|p|²/m is under 0.01 eV. The first transition at that point whose mean Kane energy is 1 eV or more lies 0.75 eV higher.", "Some polarisation reaches 1 per μm at 3.46 eV, but from 3.67 to 4.15 eV none does, and only at 4.77 eV do they all. The first polarisation lies at 35° from b and the last at 26° from a, 71° apart. In between, the strongest absorption falls back to 0.00 per μm, at 3.80 eV.", "Up to 10 eV, the mean ε₂, smoothed by 0.1 eV, has peaks of 7.1 at 4.3 eV, 5.5 at 5.0 eV, 4.6 at 6.2 eV and 3.2 at 7.9 eV.", "A weaker band lies below the main absorption, and the onset at 1 per μm may be either's.", "The remaining notes are on the crystal's structure and ground state.", "Its volume ends 7% smaller than in the measured structure from which it began. The calculation leaves out thermal and zero-point expansion."]}, "run_times": {"this_property": ["HSE06 single point with band energies (54 atoms, 3×3×3 k-mesh, bands at 10 k-points): 15 s on 32 vCPUs (AMD EPYC).", "r²SCAN+rVV10 single point with independent-particle optics (54 atoms, 45 k-points, 194 bands, k·p interpolation between the k-points): 73 s on 16 vCPUs (Intel Xeon).", "r²SCAN+rVV10 single point with independent-particle optics (54 atoms, 45 k-points, 1 k-point for the optics, 74 empty bands): 18 s on 16 vCPUs (AMD EPYC).", "Together these used 32 vCPU-minutes."]}}